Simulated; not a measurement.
{"formula": "BaBi2Mo4O16", "space_group": "C2/c", "property": "vacancy", "of": {"defect": "Mo vacancy", "site": ["Mo", "8f", 0.003, 0.2609, 0.8483], "charge": 0}, "method": {"name": "r²SCAN supercell, relaxed in a fixed cell", "program": "dft", "known_error": "In 25 pure metals the vacancy's energy was 0.3 eV from the measured one on average and up to 1.1 eV off, and five vacancies other than O's in compounds with a gap were 0.2 to 1.1 eV too low; no alloy or metallic compound was checked, and of magnetic compounds only two oxides, whose O vacancies were 0.3 and 0.9 eV too high."}, "notes": ["It is in a supercell of 138 atoms that repeats every 10.3 Å.", "In the compound the chemical potential of Mo is at most its element's, and wherever it is lower, the vacancy costs less by as much.", "Only the neutral defect was calculated, though in a crystal with a gap a charged one may cost less.", "An element's sites are numbered in the order in which the structure lists them.", "The values leave out spin–orbit coupling.", "The remaining notes are on the crystal's structure and ground state.", "With spin–orbit coupling a gap in r²SCAN is usually too narrow, so it needn't be nearer the real one than the gap without."], "caution": "Some of these results are doubtful; see the notes after them.", "values": {"formation_energy_with_its_atom_put_in_its_element_eV": 10.8, "the_same_with_no_atom_moved_eV": 17.27, "element_as": "bcc Mo (space group Im-3m)", "change_of_net_moment_muB": 2.0}, "structure": {"cell": {"a": 5.324, "b": 12.87, "c": 19.54, "beta": 91.58}, "sites": [["Ba", "4e", 0, 0.0291, 0.25], ["Bi", "8f", 0.0023, 0.1489, 0.4615], ["Mo", "8f", 0.003, 0.2609, 0.8483], ["Mo", "8f", 0.0185, 0.4415, 0.0915], ["O", "8f", 0.1173, 0.4178, 0.3317], ["O", "8f", 0.1197, 0.1419, 0.8232], ["O", "8f", 0.1501, 0.3279, 0.049], ["O", "8f", 0.1645, 0.246, 0.5715], ["O", "8f", 0.2082, 0.307, 0.713], ["O", "8f", 0.2366, 0.149, 0.1368], ["O", "8f", 0.2351, 0.4856, 0.4641], ["O", "8f", 0.2455, 0.4578, 0.6063]], "relaxed_in": "r²SCAN", "starting_structure": "a calculated one from the Materials Project"}, "ground_state": {"method": "r²SCAN", "program": "dft", "energy_above_hull_meV_per_atom": 0, "magnetic_order": "none"}, "notes_on_the_results": {"notes": ["Those differ slightly, which adds to the error of any difference between the runs, and can by itself fail a check.", "Of the sites that DFT relaxed, the cheapest is Mo1.", "Relaxing moves the nearest atoms: 4 O by between 0.14 Å inwards and 0.13 Å outwards. That counts only the distance from the site, and the whole move is up to 2.80 Å. The distances that shorten by 0.4 Å or more, to under 3.6 Å, are 1 O–O from 2.83 to 1.21 Å, 1 Mo–O from 3.20 to 2.26 Å, 1 Ba–O from 5.53 to 2.92 Å, 1 O–O from 2.97 to 1.43 Å, 1 Mo–O from 3.73 to 2.99 Å, 1 Bi–O from 4.53 to 3.12 Å and 18 more, which may include new bonds.", "The crystal's gap in r²SCAN is 3.26 eV, and the vacancy leaves 2.0 electrons in it, about 0.5 eV above the valence band, and 2.0 electrons in it, about 1.0 eV above the valence band, and 2.0 empty states in it, about 2.7 eV above the valence band.", "A learned potential (PET-OMat) gave DFT its first guesses. It also pushed the atoms around this vacancy to look for other minima, and the lowest that it reached in that way led DFT to a higher form. 20 further starting structures for DFT had a new bond or two between the vacancy's anions, or one anion moved into the empty site. One of the first kind gave the lowest form. Also relaxed: Mo1 from a starting structure with bonded anions, 0.17 eV higher (its largest move is O's 2.83 Å, its shortest new contact is O–O at 1.41 Å and its highest filled level lies about 0.6 eV above the valence band); Mo1 from the undistorted crystal, 0.20 eV higher (its largest move is O's 1.52 Å, its shortest new contact is O–O at 1.34 Å and its highest filled level lies about 0.5 eV above the valence band); Mo2 from a starting structure with bonded anions, 0.38 eV higher (its largest move is O's 1.83 Å, its shortest new contact is O–O at 1.34 Å and its highest filled level lies about 0.5 eV above the valence band); Mo1 from its first guess, 0.46 eV higher; Mo2 from its first guess, 0.52 eV higher; Mo1 from a pushed guess, 0.56 eV higher; Mo2 from a starting structure with bonded anions, 0.57 eV higher; Mo2 from a starting structure with bonded anions, 0.62 eV higher; Mo1 from a starting structure with bonded anions, 0.64 eV higher; Mo1 from a starting structure with an anion in the empty site, 0.66 eV higher; Mo2 from a starting structure with an anion in the empty site, 0.70 eV higher; Mo1 from a starting structure with bonded anions, 0.72 eV higher; and 4 more.", "The remaining notes are on the crystal's structure and ground state.", "The ground state's band edges weren't searched for again with spin–orbit coupling, so its gap with that may be too wide.", "Without spin–orbit coupling, a wide gap in r²SCAN of an oxide of Bi is typically within about 10% of the measured edge of absorption."]}, "run_times": {"this_property": ["The learned potential PET-OMat, relaxations of a supercell with a vacancy (137 atoms, 2 defect positions): 8.6 min on 16 vCPUs (AMD EPYC).", "r²SCAN relaxation in a fixed cell, 29 runs (4 k-points): from 85 s (138 atoms, 8 steps) to 7.8 min (137 atoms, 31 steps) on 16 vCPUs (AMD EPYC), summing to 93 min.", "r²SCAN single point, 57 runs: from 20 s (46 atoms, 48 k-points) to 4.7 min (137 atoms, 16 k-points, spin-polarised) on 16 vCPUs (AMD EPYC), summing to 83 min.", "r²SCAN single point (137 atoms, 4 k-points, spin-polarised): 4.6 min on 16 vCPUs (AMD EPYC).", "Together these used 51 vCPU-hours.", "Its runs, timed or not, include those on the perfect crystal, but not any shared ones behind its element's energy."]}}